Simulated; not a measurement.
{"formula": "Y2Pd2Pt4Si", "space_group": "I4/mmm", "property": "optical response and colour of a metal", "method": {"name": "r²SCAN", "program": "dft", "known_error": "In our tests on 21 metals, its reflectance near 633 nm missed the measured one by 4 percentage points in the median, but by 19 to 28 in copper, TiN and AuAl₂, and in an earlier test by 38 in VN."}, "notes": ["The spectrum is that of independent particles, without local fields or spin–orbit coupling. The free electrons' damping isn't calculated, but taken as 0.1 eV. The transitions between bands are smeared by 0.1 eV, and their lifetimes, which would smooth peaks and dips, are left out.", "A reflectance is a flat surface's at normal incidence, and the colour is that of its mirror reflection in daylight. They and ε are means over polarisations. The film is free-standing and has that mean ε, and the sunlight is AM1.5G. The sphere is far smaller than the wavelength, and a value for a range is a mean over photon energy.", "The lowest plasmon is taken as the first energy at which ε₁ rises through zero with an ε₂ under 2, or under 5 if that zero is sharp. The strongest peak of energy loss can lie far higher. Over 8 eV ε₁ often grazes zero, so the plasmon can be many eV wide, and another zero could have counted. Its energy hasn't been tested against measurement."], "values": {"unscreened_plasma_energy_of_free_electrons_eV": 3.93, "least_unscreened_plasma_energy_over_polarisations_eV": 3.59, "polarisation_of_plasmon_and_onset": "across c", "lowest_plasmon_eV": 11.2, "interband_onset_eV": null, "reflectance_percent": {"450 nm": 55, "550 nm": 57, "633 nm": 57, "650 nm": 57}, "permittivity_at_633_nm": {"ε1": -1.9, "ε2": 23}, "interband_ε2": {"0.5 eV": 68, "0.75 eV": 38, "1 eV": 26, "1.25 eV": 17, "1.5 eV": 22, "2 eV": 22, "3 eV": 10, "5 eV": 7.6}, "plasmonic_quality_−ε1/ε2_at_633_nm": 0.08, "colour_CIELAB": {"L*": 80, "a*": -1, "b*": 2, "C*": 2}, "sunlight_absorbed_by_an_opaque_piece_percent": 41, "daylight_through_a_10_nm_film_percent": 22, "width_of_hyperbolic_range_eV": 0.0, "absorption_of_a_small_sphere_in_water_um2_per_um3": {"400 to 700 nm": 17, "700 to 1350 nm": 6.0}, "mean_interband_ε2_from_800_to_2500_nm": 30}, "structure": {"cell": {"a": 6.102, "c": 8.559}, "sites": [["Y", "4d", 0, 0.5, 0.25], ["Pd", "4e", 0, 0, 0.272], ["Pt", "8h", 0.2682, 0.2682, 0], ["Si", "2a", 0, 0, 0]], "relaxed_in": "r²SCAN", "starting_structure": "a calculated one from the Alexandria database"}, "ground_state": {"method": "r²SCAN", "program": "dft", "energy_above_hull_meV_per_atom": 72, "magnetic_order": "none"}, "notes_on_the_results": {"notes": ["The free electrons' plasma energy is 3.93 eV (4.1 across c and 3.6 along c). The plasmon is given for light polarised across c, where the crystal conducts best. That polarisation's ε₁ first rises through zero at 1.31 eV, but with an ε₂ of 18 that is too damped to count as a plasmon. The lowest zero that is sharp, or has little loss, is the plasmon at 11.20 eV.", "Up to 8 eV, the mean ε₂ of the transitions between bands has a local peak of 25 at 1.8 eV. For light polarised across c, the ε₂ of the transitions between bands is already over 1 at 0.3 eV, the lowest energy that is looked at, so no onset is given. A clear window, in which it stays under 1 just above the plasmon, is looked for only where the plasmon lies under 5 eV.", "At 633 nm, by axis, ε is −5.2 + 24i across c and 4.7 + 19i along c. Depending on the polarisation, it reflects 61% across c and 49% along c, a contrast of 12 points.", "The absorption of a small sphere of it in water has no strong, clear peak between 0.5 and 5 eV, but rises to 59 μm² per μm³ by 5 eV. The sphere's plasmon needs ε₁ near −3.5 and a small ε₂.", "From 1.75 eV to 2.50 eV, ε₁ is negative for one polarisation and positive for another, and that is the widest of several such stretches. But to count as hyperbolic it has to be larger in size than ε₂ in both, and no such range is 0.05 eV wide. Within that stretch it comes nearest at 2.03 eV, where ε is −5.3 + 23i across c and 4.4 + 19i along c."]}, "run_times": {"this_property": ["r²SCAN single point with independent-particle optics (9 atoms, 7×7×7 k-mesh, 156 bands, k·p interpolation between the k-points): 2.5 min on 4 vCPUs (Intel Xeon)."]}}